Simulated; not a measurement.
{"material": "CuPd(110) on WC-ended W₂C(110) (ζ-Fe₂N structure)", "family": "metal films on conducting carbides and nitrides", "design": {"metal": "CuPd(110)", "substrate": "W2C(110):WC"}, "interface": "CuPd(110) on WC-ended W₂C(110) (ζ-Fe₂N structure)", "metal_structure": "caesium chloride", "model": "A clean film on a clean face, at 0 K. It is strained to a common cell with at least six of its atoms to a layer, and never to a smaller one or a multiple of that, even where the two lattices match, so it usually meets the face at many different sites. The work of adhesion is the work to part them, or twice the metal's surface energy if that is less. The contact angle follows from it by the Young–Dupré equation.", "method": "r²SCAN+rVV10 with PAW at 450 eV, in the DFT code. The learned potential PET-MAD searched for the face's reconstruction and the film's placing, and DFT relaxed the lowest that it found, with the ceramic's lower half held and the film's outer layers rigid. There is no dipole correction. Each material's crystal and surface energy, and an insulator's band edges, were calculated once beforehand, and aren't among this design's timed runs.", "check_against_measurements": {"summary": "The work of adhesion was compared with published wetting, mostly read at second hand (Samsonov 1980, Xiao 1996, Nicholas 1998, Frage 2002, and others). Nearly all is of liquid drops, whose works were divided by 0.78, the median ratio of the liquids' measured tensions to the calculated surface energies. Only six pairs on these crystals were scored, too few for a verdict. Changes between Ag, Cu, Co and Ni on TiN were 0.89 J/m² off, against 1.68 for predicting none. The one change of substrate was 2.7 J/m² off, against a single doubtful angle for Co on ZrN, so the least change is supported only for a change of metal. On TiN and TiC, Ag, Cu, Co and Sn came out 0.5 to 1.2 J/m² too high. Pairs that reacted in the laboratory or were disputed were left out, though some are allowed here, such as Co on TiC. The angle was not scored, and the height is unchecked. Those six are all on the rock salt structure. Two that were found later, Cu on Mo₂C and Ag on Ti₂SnC, were missed by 0.1 and 0.2 J/m². The second was calculated to wet fully, so its value is just twice silver's surface energy. The other structures are unchecked, as are films of Sb, Bi and compounds.", "properties": {"work of adhesion": {"bar": "missed, with an error in a change of 1.30 J/m² where at most 0.45 was allowed, on 4 independent changes where 8 were needed", "least_change_taken_as_resolved": "1.5 J/m²"}}}, "known_limit": "The work to part is the strained film's, while the metal's surface energy is the unstrained one. The contact angle, the cap on the work of adhesion and any interface energy therefore mix the two, and may be biased where the strain changes the film's area by over 5%, as it does in this cell. The size of that bias wasn't calculated.", "warnings": ["This face's ending names its highest atoms, or an ionic crystal's highest cation, which needn't make up its whole outer plane.", "The film is perfectly ordered, and none of its elements is let gather at a face. Its contact angle is only formal."], "caution": "Some of these results are doubtful; see the notes after them.", "work_of_adhesion_J_per_m2": 3.9, "work_to_part_J_per_m2": 3.94, "work_to_part_before_sides_relax_J_per_m2": 5.5, "work_to_part_by_PET_MAD_J_per_m2": 3.25, "given_back_as_sides_relax_J_per_m2": {"film": 1.35, "ceramic": 0.21}, "contact_angle_degrees": 0, "metal_surface_energy_J_per_m2": 1.95, "ceramic_surface_energy_mean_of_both_faces_J_per_m2": 3.34, "first_layer_above_highest_ceramic_atom_angstrom": 1.47, "first_layer_to_nearest_ceramic_atom": {"Cu–W": {"least_angstrom": 2.53, "mean_angstrom": 2.6, "film_atoms": 3, "film_atoms_near_the_least": 3, "near_means_within_angstrom": 0.35}, "Cu–C": {"least_angstrom": 2.0, "mean_angstrom": 2.81, "film_atoms": 3, "film_atoms_near_the_least": 1, "near_means_within_angstrom": 0.35}, "Pd–W": {"least_angstrom": 2.77, "mean_angstrom": 2.86, "film_atoms": 3, "film_atoms_near_the_least": 3, "near_means_within_angstrom": 0.35}, "Pd–C": {"least_angstrom": 2.04, "mean_angstrom": 2.1, "film_atoms": 3, "film_atoms_near_the_least": 3, "near_means_within_angstrom": 0.35}}, "in_the_top_angstrom_of_a_cell_of_the_bare_face": "2 C and 2 W", "area_angstrom2": 39.9, "film_principal_strains": [0.057, 0.0113], "angle_as_laid_between_film_shortest_in_plane_bond_and_face_shortest_repeat_degrees": 0.0, "k_mesh": [5, 3, 1], "crystals": ["W₂C is indexed in Pbcn, with a = 4.710 Å, b = 6.064 Å, c = 5.195 Å, as DFT relaxed it. It started from the Materials Project's entry mp-2034, which PET-MAD relaxed first.", "CuPd is indexed in Pm-3m, with a = 2.966 Å, as DFT relaxed it. It started from the Crystallography Open Database's entry 9008813, which PET-MAD relaxed first."], "structure_relaxed_by_PET_MAD": {"cell_angstrom": [[0.0, 5.195, 0.0], [-7.679, 0.0, 0.0], [0.0, 0.0, 29.314]], "elements": ["W", "W", "C", "C", "C", "C", "W", "W", "W", "W", "W", "W", "W", "W", "C", "C", "C", "C", "W", "W", "W", "W", "W", "W", "W", "W", "C", "C", "C", "C", "W", "W", "W", "W", "W", "W", "Pd", "Pd", "Pd", "Cu", "Cu", "Cu", "Pd", "Pd", "Pd", "Cu", "Cu", "Cu", "Pd", "Pd", "Pd", "Cu", "Cu", "Cu", "Pd", "Pd", "Pd", "Cu", "Cu", "Cu"], "positions_angstrom": [[-4.642, 2.018, 5.8], [-0.802, 0.579, 5.801], [-6.541, 1.214, 5.5], [-2.702, 1.382, 5.501], [-4.028, 3.89, 6.342], [-0.188, 3.902, 6.342], [-5.946, 4.73, 6.638], [-2.106, 3.062, 6.638], [-3.294, 0.368, 7.41], [-7.132, 2.228, 7.411], [-4.407, 3.017, 8.35], [-0.568, 4.775, 8.35], [-5.637, 0.405, 9.237], [-1.797, 2.193, 9.237], [-3.704, 1.272, 9.292], [-7.544, 1.325, 9.292], [-1.036, 3.896, 10.202], [-4.876, 3.896, 10.202], [-2.965, 4.774, 10.249], [-6.804, 3.019, 10.249], [-0.297, 0.424, 11.179], [-4.131, 2.178, 11.184], [-1.548, 3.03, 12.074], [-5.384, 4.76, 12.071], [-2.701, 0.366, 13.009], [-6.542, 2.228, 13.016], [-0.781, 1.301, 13.003], [-4.62, 1.296, 12.996], [-4.391, 3.946, 15.805], [-0.53, 3.844, 15.718], [-7.631, 4.745, 13.875], [-3.794, 3.026, 13.924], [-5.156, 0.42, 14.78], [-1.363, 2.132, 14.8], [-6.25, 3.0, 15.58], [-2.421, 4.768, 15.595], [-7.34, 5.664, 16.496], [-11.319, 7.296, 16.592], [-8.639, 3.149, 17.614], [-9.486, 5.95, 17.754], [-5.93, 7.149, 17.868], [-12.052, 4.864, 17.577], [-7.666, 6.602, 19.623], [-4.956, 3.253, 19.667], [-10.193, 4.739, 19.692], [-7.489, 4.045, 19.652], [-5.056, 5.824, 19.701], [-10.218, 7.395, 19.601], [-6.268, 4.811, 21.717], [-11.387, 6.542, 21.717], [-8.828, 3.079, 21.717], [-8.828, 5.676, 21.717], [-6.268, 7.408, 21.717], [-11.387, 3.945, 21.717], [-7.548, 6.542, 23.814], [-4.988, 3.079, 23.814], [-10.107, 4.811, 23.814], [-7.548, 3.945, 23.814], [-4.988, 5.676, 23.814], [-10.107, 7.408, 23.814]]}, "structure_relaxed_by_DFT": {"cell_angstrom": [[0.0, 5.195, 0.0], [-7.679, 0.0, 0.0], [0.0, 0.0, 29.314]], "elements": ["W", "W", "C", "C", "C", "C", "W", "W", "W", "W", "W", "W", "W", "W", "C", "C", "C", "C", "W", "W", "W", "W", "W", "W", "W", "W", "C", "C", "C", "C", "W", "W", "W", "W", "W", "W", "Pd", "Pd", "Pd", "Cu", "Cu", "Cu", "Pd", "Pd", "Pd", "Cu", "Cu", "Cu", "Pd", "Pd", "Pd", "Cu", "Cu", "Cu", "Pd", "Pd", "Pd", "Cu", "Cu", "Cu"], "positions_angstrom": [[-4.642, 2.018, 5.8], [-0.802, 0.579, 5.801], [-6.541, 1.214, 5.5], [-2.702, 1.382, 5.501], [-4.028, 3.89, 6.342], [-0.188, 3.902, 6.342], [-5.946, 4.73, 6.638], [-2.106, 3.062, 6.638], [-3.294, 0.368, 7.41], [-7.132, 2.228, 7.411], [-4.407, 3.017, 8.35], [-0.568, 4.775, 8.35], [-5.637, 0.405, 9.237], [-1.797, 2.193, 9.237], [-3.704, 1.272, 9.292], [-7.544, 1.325, 9.292], [-1.036, 3.896, 10.202], [-4.876, 3.896, 10.202], [-2.965, 4.774, 10.249], [-6.804, 3.019, 10.249], [-0.298, 0.423, 11.153], [-4.14, 2.175, 11.158], [-1.563, 3.056, 12.086], [-5.391, 4.741, 12.084], [-2.709, 0.384, 12.992], [-6.549, 2.218, 12.995], [-0.799, 1.302, 12.989], [-4.638, 1.299, 12.993], [-4.396, 3.945, 15.78], [-0.524, 3.886, 15.698], [-7.639, 4.705, 13.807], [-3.813, 3.08, 13.862], [-5.136, 0.444, 14.799], [-1.324, 2.169, 14.788], [-6.252, 3.016, 15.571], [-2.412, 4.777, 15.538], [-7.404, 5.733, 16.393], [-11.274, 7.31, 16.513], [-8.606, 3.158, 17.563], [-9.509, 5.982, 17.688], [-5.83, 6.973, 17.771], [-11.916, 4.857, 17.549], [-7.629, 6.544, 19.506], [-4.935, 3.198, 19.539], [-10.151, 4.71, 19.604], [-7.464, 3.979, 19.59], [-5.016, 5.764, 19.649], [-10.18, 7.379, 19.532], [-6.258, 4.796, 21.604], [-11.377, 6.527, 21.604], [-8.817, 3.064, 21.604], [-8.817, 5.662, 21.604], [-6.258, 7.393, 21.604], [-11.377, 3.93, 21.604], [-7.537, 6.527, 23.701], [-4.978, 3.064, 23.701], [-10.097, 4.796, 23.701], [-7.537, 3.93, 23.701], [-4.978, 5.662, 23.701], [-10.097, 7.393, 23.701]]}, "work_of_adhesion_is_capped": "The calculated work to part is larger than the metal's own work of cohesion, so the work of adhesion is the latter. The work to part is the interface's, and a margin of under about 0.1 J/m² doesn't settle which would break first.", "notes_on_the_results": {"warnings": ["The first layer's atoms have moved sideways against one another by 0.7 Å in rms, so that layer has turned or rearranged under the rest of the film, and the results are for that structure. In PET-MAD this placing takes 3.25 J/m² to part, against a median of 3.15 for all 16."]}, "run_times": ["search of a film's placings with PET-MAD (60 atoms): 52 s on 16 vCPUs (AMD EPYC).", "r²SCAN+rVV10 relaxation of a slab, 6 runs (24 to 60 atoms): 43 to 1,039 s each on 16 vCPUs (AMD EPYC, Intel Xeon)."]}